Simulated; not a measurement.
{"formula": "Rb2Ni2PtS4", "space_group": "Fmmm", "property": "refractive index and optical absorption", "method": {"name": "r²SCAN by independent particles, moved to HSE06's gap, without excitons, local fields, phonons or spin–orbit coupling", "program": "dft", "known_error": "In our tests on 54 crystals with direct gaps over 1.2 eV, it missed the refractive index measured below the gap by 3% on average, while Abbe numbers were about a quarter too high, and absorption near the edge was often only half the measured."}, "notes": ["If p, d or f levels of Pt form a band edge, spin–orbit coupling mixes them, which can brighten a weak or forbidden transition, though not one that parity forbids, and can shrink the spread between polarisations.", "The onsets share the error of HSE06's gap. In our tests on eight compounds of Cr, Fe, Co or Ni without moments, HSE06's gap was always wider than the measured one, by 0.5 to 2.3 eV, about as much as it lay above plain r²SCAN's.", "Coordinates of k are in the reciprocal axes of the conventional cell.", "The remaining notes are on the crystal's structure and ground state.", "The gap in r²SCAN is typically 20 to 30% too narrow, by our tests."], "caution": "Some of these results are doubtful; see the notes after them.", "structure": {"cell": {"a": 5.859, "b": 10.541, "c": 13.53}, "sites": [["Rb", "8i", 0, 0, 0.3412], ["Ni", "8e", 0.25, 0.25, 0], ["Pt", "4a", 0, 0, 0], ["S", "16m", 0, 0.1741, 0.1078]], "relaxed_in": "r²SCAN", "starting_structure": "a calculated one from the Open Quantum Materials Database"}, "values": {"refractive_index_at_long_wavelengths": 2.43, "electronic_permittivity": 5.93, "refractive_index_at_589_nm": 2.72, "refractive_index_at_589_nm_by_polarisation": {"along a": 2.71, "along b": 2.75, "along c": 2.71}, "birefringence_at_long_wavelengths": 0.177, "birefringence_at_589_nm": 0.041, "abbe_number": null, "onset_of_direct_absorption_at_1_per_μm_eV": 2.37, "onset_above_band_gap_eV": 0.14, "onset_of_direct_absorption_at_10_per_μm_eV": 2.49, "direct_absorption_at_589_nm_per_μm": 0, "efficiency_of_an_ideal_solar_cell_0.5_μm_thick_by_direct_absorption_percent": 13.8}, "ground_state": {"method": "r²SCAN", "program": "dft", "energy_above_hull_meV_per_atom": 10, "magnetic_order": "none"}, "notes_on_the_results": {"notes": ["Every transition is moved up by 1.07 eV, which makes the least direct gap 2.37 eV, as in HSE06. The band gap in HSE06 is 2.23 eV, and without phonons nothing is absorbed between the two.", "The transition across r²SCAN's least direct gap, at a point near k = (0.38, 0.35, 1), is weak: its Kane energy 2|p|²/m is 0.05 eV, as a mean over polarisations (0.00 along a, 0.00 along b and 0.15 along c). No transition at that point up to 3.0 eV higher has a mean Kane energy of 1 eV.", "Some polarisation reaches 1 per μm at 2.37 eV, and at 3.08 eV all of them do, a spread of 0.71 eV. By axis, it is first reached at 2.73 eV along a, 3.02 eV along b and 2.37 eV along c.", "Up to 9 eV, the mean ε₂, smoothed by 0.1 eV, has 5 peaks, of which the lowest in energy and the most prominent are 2.1 at 2.6 eV, 6.8 at 3.3 eV, 7.5 at 4.4 eV and 5.7 at 6.5 eV.", "The mean index rises by 0.1683 from 656 to 486 nm, for an Abbe number of 10.2, which doesn't count, since the crystal absorbs at or near those wavelengths.", "Sunlight (AM1.5G) offers 10.0 mA/cm² above the band gap of 2.23 eV, of which a film 500 nm thick on a mirror, with no reflection at its front, absorbs 7.8 by direct transitions. With only the radiative loss of a perfect absorber with that gap, a film's efficiency would be 13.8%.", "Spin–orbit coupling, which is left out, narrows the least direct gap by 0.06 eV, and may move the onsets by as much."]}, "run_times": {"this_property": ["HSE06 single point with band energies (9 atoms, 5×5×5 k-mesh, bands at 7 k-points): 11 s on 16 vCPUs (AMD EPYC).", "r²SCAN single point with independent-particle optics (9 atoms, 96 k-points, 48-point k-mesh for the optics, 103 bands, k·p interpolation between the k-points): 61 s on 4 vCPUs (Intel Xeon).", "r²SCAN single point with independent-particle optics (9 atoms, 96 k-points, 1 k-point for the optics, 29 empty bands): 19 s on 4 vCPUs (Intel Xeon).", "Together these used 8.3 vCPU-minutes."]}}